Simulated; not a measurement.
{"formula": "TiCu2P", "space_group": "I4_1/amd", "property": "pair of antisites", "of": {"defect": "Cu and Ti on each other's sites", "charge": 0}, "method": {"name": "r²SCAN supercell, relaxed in a fixed cell", "program": "dft", "known_error": "It wasn't checked against measurement; in our tests larger cells changed it by up to 0.52 eV, and may change it by more where the two atoms aren't neighbours or leave their sites."}, "notes": ["Two nearby atoms of unlike elements, from among Cu and Ti, were exchanged in a supercell of 144 atoms that repeats every 10.5 Å, and all atoms were relaxed in the fixed cell.", "An element's sites are numbered in the order in which the structure lists them."], "structure": {"origin_choice": 2, "cell": {"a": 3.499, "c": 33.213}, "sites": [["Ti", "8e", 0, 0.25, 0.097], ["Cu", "8e", 0, 0.25, 0.2797], ["Cu", "8e", 0, 0.25, 0.7773], ["P", "8e", 0, 0.25, 0.172]], "relaxed_in": "r²SCAN", "starting_structure": "a calculated one from the Materials Project"}, "values": {"energy_to_exchange_two_nearby_atoms_eV": 2.53}, "ground_state": {"method": "r²SCAN", "program": "dft", "energy_above_hull_meV_per_atom": 27, "magnetic_order": "none"}, "notes_on_the_results": {"notes": ["The cheapest pair is Cu2–Ti (2.90 Å), whose exchange takes 2.53 eV.", "The mean distance to the atoms that were nearest to each site goes from 2.50 to 2.55 Å with Ti on Cu2's site (8 Cu and 2 P, which end at 2.44 to 2.63 Å) and from 2.54 to 2.56 Å with Cu on Ti's site (5 P, which end at 2.38 to 2.76 Å).", "A learned potential (PET-OMat) gave DFT its first guesses, and found no other low minimum by pushing the atoms around this pair, leaving aside any in which it goes back. Also relaxed: Cu1–Ti (2.84 Å), 0.04 eV higher."]}, "run_times": {"this_property": ["Choice of a supercell: 1 s on 16 vCPUs (Intel Xeon).", "The learned potential PET-OMat, relaxations of a supercell with an antisite pair (144 atoms, 2 defect positions): 47 s on 16 vCPUs (Intel Xeon).", "r²SCAN relaxation in a fixed cell, 3 runs (144 atoms, 9 k-points): from 2.3 min (4 steps) to 3.0 min (5 steps) on 16 vCPUs (AMD EPYC), summing to 8.2 min.", "r²SCAN single point, 7 runs: from 14 s (16 atoms, 900 k-points) to 11 min (144 atoms, 100 k-points) on 16 vCPUs (AMD EPYC), summing to 37 min.", "r²SCAN single point (16 atoms, 81 k-points): 9 s on 4 vCPUs (Intel Xeon).", "Together these used 12 vCPU-hours.", "Its runs, timed or not, include those on the perfect crystal."]}}